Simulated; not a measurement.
{"formula": "CuPdO2", "space_group": "Pmmm", "property": "band gap", "method": {"name": "HSE06, without phonons or spin–orbit coupling", "program": "dft", "known_error": "In our tests on nine magnetic oxides of copper, HSE06's gap was always wider than the measured one, by 1.4 eV on average."}, "notes": ["Whether the gap is direct is judged in the zone of the magnetic cell, which is twice as large as the crystal's primitive cell and folds its bands.", "The remaining notes are on the crystal's structure and ground state.", "r²SCAN binds monovalent Cu in oxides too weakly against divalent Cu and the metal, by about 0.1 eV for each Cu atom in our test against measurement. So it makes Cu₂O unstable against CuO and Cu, though the real one is stable.", "Without a U, r²SCAN can turn an insulating oxide or halide with moments into a metal.", "r²SCAN can give a metal moments that are too large, or that the real one lacks, and can choose the wrong order."], "caution": "The crystal's structure or ground state is in some doubt; see the notes after the results.", "values": {"band_gap_eV": 0.85, "gap_type": "indirect", "least_direct_gap_eV": 1.2, "sizes_of_the_largest_moments_within_atomic_spheres_μB": {"Cu": 0.68}}, "structure": {"cell": {"a": 2.947, "b": 3.022, "c": 5.241}, "sites": [["Cu", "1a", 0, 0, 0], ["Pd", "1h", 0.5, 0.5, 0.5], ["O", "2s", 0.5, 0, 0.2399]], "relaxed_in": "r²SCAN", "starting_structure": "a calculated one from the Open Quantum Materials Database"}, "ground_state": {"method": "r²SCAN", "program": "dft", "energy_above_hull_meV_per_atom": 47, "band_gap_eV": 0.0, "magnetic_order": "antiferromagnetic"}, "notes_on_the_results": {"notes": ["The structure was relaxed as a metal's, since r²SCAN leaves it no gap.", "The remaining notes are on the crystal's structure and ground state.", "The crystal lies 47 meV per atom above another structure of this formula, one from the Materials Project in space group Pmna."]}, "run_times": {"this_property": ["HSE06 single point with band energies, 5 runs (8 atoms, 150 k-points, spin-polarised): from 19 s to 52 s (both of those: bands at 7 k-points) on 16 vCPUs, summing to 2.4 min.", "PBEsol+U single point, 2 runs (8 atoms, 32 k-points, spin-polarised): 4 to 6 s each on 4 vCPUs (Intel Xeon).", "PBEsol+U search for the lowest filling of the orbitals (8 atoms, 32 k-points, spin-polarised, light settings): 13 s on 4 vCPUs (Intel Xeon).", "Together these used 40 vCPU-minutes."]}}